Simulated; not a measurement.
{"film": "CoSi2", "face": "CoSi₂(110)", "precursor": "Co(EtCp)2", "co_reactants": ["SiH2I2"], "abbreviations": {"EtCpH": "1-ethylcyclopentadiene, C7H10", "EtCp": "ethylcyclopentadienyl, C7H9"}, "about": "A calculated cycle of thermal atomic layer deposition (ALD), in growth on one face of the film itself, so it says nothing of nucleation on another material. Its values are calculated, and use a measurement only where they say so. The precursor and the process may never have been tried, and volatility wasn't calculated. * marks an adsorbed species, (g) a gas and (s) a solid. Formulas show which atoms are joined, and no multiple bonds.", "caveat": "In rev-vdW-DF2's tests of this slab with Cl, CO and an adatom, a finer k-mesh than the energies' moved an energy of adsorption by up to 0.03 eV (1.8%), a wider cell (where the site was the same) by 0.02 eV (1.3%), and more held layers by 0.03 eV (1.8%), where the percentages are of those energies' mean size.", "series": ["Thermal ALD on CoSi₂(110) with SiH2I2, in which the metal's precursor changes", "Thermal ALD on CoSi₂(110) from Co(EtCp)2, in which the co-reactant changes", "Thermal ALD from Co(EtCp)2 and SiH2I2, in which the film or its face changes"], "conditions": "Co(EtCp)2 at 10 Pa for 2 s, then SiH2I2 at 100 Pa for 10 s, each followed by 5 s in vacuum.", "method": {"slab": "The slab was cut from the crystal at rev-vdW-DF2's lattice (a = 5.349 Å), and is 7.6 Å thick, with its lowest 60% of atoms held and Co and Si outermost. In rev-vdW-DF2 its surface energy is 16% above that of the lowest face that was tried, (111), at chemical potentials midway between those of the film's equilibria with its two neighbouring solids.", "dft": "Plane-wave PAW DFT in our DFT code. Each adsorbed fragment and each step was calculated alone on a slab about 11 to 14 Å wide. Learned potentials proposed poses and paths, and rev-vdW-DF2 gave the structures and the adsorbates' harmonic vibrations. r²SCAN+rVV10, optB88-vdW and RPBE are single points on those. optB88-vdW is close kin to rev-vdW-DF2, so their agreement shows little. RPBE has no dispersion, and can leave a molecule unbound on those structures, which acts as a false barrier to its landing, so its kinetics means little for bulky precursors.", "network": "The steps were listed by rule: the loss of each ligand, the scissions of small fragments, chosen transfers of H and of ligands, and the ways to volatile products. A step outside that list may be faster. A metal complex or silane that any of our cycles doses is taken only in the pose in which it lands, even where a step makes it on the face. Some have a form that is lower by 0.2 to about 2 eV, so such a step can be far too slow. A larger ligand breaks down only by the one or two routes that a rough search with the learned potential PET-MAD found easiest, and takes H in one order. That choice matters: for one Ru precursor, adding other cycles' carbon fragments cut the growth 7 to 600 times, and the precursor's own deposition thousands of times.", "rates": "Harmonic transition-state theory, on the adsorbates' own modes less a saddle's lowest, with those under 50 cm⁻¹ raised to that, and ideal gases with their full entropy. There's no tunnelling, and equivalent paths count once. Diffusion and a molecule's landing in its adsorbed state are assumed to have no barrier. An atom joins or leaves a solid, with no barrier, as a bare adatom. On a flat face a lone one usually lies well above the solid, so the last ligand may leave more easily at a real step or island. A metal atom can also do so with one of the face's O, as at a kink, and in a further run with one halogen. Either can give etching, which may or may not be real. Where DFT's layers of a compound film's own elements, or of Al or Zn, gather into islands, atoms also pass straight between those and the solids, which can speed etching as well as growth, though a step's values are a lone adatom's. Other atoms first have to leave theirs.", "simulation": "Our own mean-field rate equations, with 15 sites a nm² and nothing fitted to measurements, ran from the clean face for up to 100 cycles. Residues can go on building up for thousands, so even a growth that isn't marked as still changing may later fall, or stop. By-products never return, one with a metal, Si or B but no C or H leaves no faster than its vapour pressure in that functional allows (where it isn't also a reactant, and the calculated solids and 100 Pa of O2 can make it up; RPBE's is often many powers of ten above the others', and can give false etching), and the face keeps its structure. In a cycle, residues stay on top and block the face, and a solid that their chemical potentials favour is only noted. The precursor was also run by itself, on the steps that all its cycles on this face share, and once more with its metal's carbides, nitrides, oxides and phosphides free to grow and one atomic layer of the film within reach. Any carbon of its own can also become graphite, with no barrier, in a third such run, and in no other. In those three its own O, and its N except on a nitride, are crowded as its other fragments are. No other solid has a surface of its own, so the model can miss the growth of an oxide that ends a real window. The cycles ended sooner only where they repeated exactly, or were very slow to integrate. Any others are marked as still changing if their deposit varied by over 5% plus 0.005 atoms a nm² in the last 30, unless they swing. A swing's mean can depend on the time steps. The metal and each calculated compound of the film's two elements can grow, with no barrier to nucleation or to mixing, though a bare metal atom reaches a compound only through its pure solid, and one atomic layer of the earlier film can react in each cycle, or in the whole of a reactant's run by itself. Many windows rest on that depth. Si or B that nothing takes up stays adsorbed, so its dose limits itself by assumption. Bare foreign adatoms that are under 1e-20 a site name no solid, unless the face also holds islands of them, or bare carbon chains.", "crowding": "A fragment's binding weakens as in DFT's layers of it, or of one with the same two or more atoms other than H, and steeply beyond the densest, which a small cell can make too sharp for a large ligand. Any other, and NH3, is raised by the layer's spreading pressure times its van der Waals footprint, and if it's volatile by at most its binding. Any attraction in DFT's layers is left out, unless single atoms gather into islands. A gas with a calculated vapour pressure counts as volatile above 1e-4 Pa, a sharp switch that can itself start or stop the growth. Only this cycle's own layers lend their curves, so another cycle on this face may crowd the same fragment differently. A molecule that may lie on top of the layer takes almost no room, so one that evaporates slowly can pile up past a layer. A metal complex's saddle is raised as its reactants are, and any other by the mean of its two sides. There are no hydrogen bonds between unlike species, so NH3 and H2O are hindered too much. In 5678 of our rev-vdW-DF2 calculations of a fragment or a saddle in a layer of another, made after this rule was chosen, the mean rise was 0.52 eV, and 0.80 eV by this rule, whose mean error was 0.50 eV (77% of the rises' mean size). 40% of those layers were of O, CO, Cl or F, and 75% on pure metals. A full layer can jam, since a step's products need their whole size in it, which can give a false lack of growth. Growth can be very sensitive to those sizes: making one residue 7% smaller cut one cycle's a hundredfold, and giving fragments that differ only in H their own sizes, in place of one, moved some onsets by over 200 K, in several functionals alike. The model also assumes that H crowds only H, that bare metal atoms crowd only each other, that a co-reactant's own O, N, halogen, Si, B, Al or Zn species crowd only each other (but for O beside a halide or oxide precursor), and that all the rest crowd each other. In DFT's layers those groups do crowd each other. The assumption stands in for a real layer's defects and for reactions on top of it, so the groups' amounts can add up to more than a real face holds. One further run has a single group. Where a layer was calculated in two cells, and its lone fragment binds more strongly in the wider one than in the narrower, that gain is left out, as is any smaller repulsion."}, "checks_against_measurements": ["This model missed our pass mark against published processes (70% of each outcome right, and temperatures within 50 K, better than guessing their median and 75% in order). So did an earlier version, whose cases guided its changes. It ran at its own doses, on flat faces, and is fitted to no case, but wasn't built blind to any. Growth counted, self-limited or not, at any temperature that the paper tried, unless one foreign solid stayed favoured. The figures are rev-vdW-DF2's. Its new cases are too few for a pass. Of 6 processes that grew the metal, it grew it in 3, but all of those are just old cases with one more dose. In 6 that grew an oxide or a nitride, it grew no metal, but nothing else either. For 7 precursors, its temperatures of decomposition were a mean 219 K from the published ones (42% of the absolute temperature; +162 K with its sign), or 120 K (23%; +40 K) if their carbon can become graphite, against 85 K for guessing their median. Many of the published ones are only upper bounds, and one is disputed. On the old cases, which are no test of the changes, it grew the metal in 19 of the 24 that did (RPBE in 4, and rev-vdW-DF2 in 2 if every adsorbate crowds every other), and wrongly in 3 of the 11 that didn't. It was off by 78 K (16%; +58 K) in 18 lowest reported temperatures of growth, against 47 K for guessing, and by 267 K (50%; +255 K) in 8 of decomposition, or 126 K (24%; +37 K) with graphite, against 86 K. Temperatures outside 50 to 650 °C count as those ends, and without graphite 9 of the 15 precursors didn't decompose below 650 °C. Most of the processes that grew the metal burn the ligands of Ru, Rh or Ir, and none confirms the model's growth from a chloride, or of a silicide or an aluminide.", "The model also missed our pass mark on published processes for Co, Cu, Ni, Pt, W and four nitrides, with no silicide or aluminide among them. They were listed beforehand, but the model was then changed after runs on closely related cycles, and a few weren't calculated. In rev-vdW-DF2 it grew the metal in 13 of 15 that did (7 if every adsorbate crowds every other, and 4 in RPBE), though two of those were only a Cu precursor's own decomposition. The count stayed at 13 until more of nitrogen's steps were added, which made it 14, but that came after these results had been seen, so the gain is no test. It grew the metal in just 2 of 12 more that had been set aside as poorer tests. It grew a conducting nitride in 2 of 10 that did, and only from 450 °C. Of 28 that gave an oxide, another nitride or nothing, it wrongly grew the conductor in 11 (4 with that crowding), and nothing in 14. With O₂ or O₃ as the only co-reactant, all 12 processes of Co, Cu, Ni and W really gave oxides, but it gave the metal in 7. It was off by a mean 122 K (23% of the absolute temperature; +89 K with its sign) in 11 lowest reported temperatures of growth, most of all on the nitrides, against 79 K for guessing their median. In 11 temperatures of decomposition, many only bounds and none on Cu or Ni, it was off by 264 K (51%; +264 K), or 135 K (26%; +84 K) with graphite, against 66 K. Those figures count as 650 °C the 2 that didn't grow below that, and the 7 that didn't decompose (1 with graphite).", "Against the tabulated enthalpies of 26 whole reactions of 12 precursors (halides, carbonyls and RuO₄), for each molecule of precursor, the mean absolute error was 1.57 eV (47% of the mean size) in rev-vdW-DF2, 1.59 (47%) in r²SCAN+rVV10, 1.94 (57%) in optB88-vdW and 1.76 (52%) in RPBE. Every one was too far uphill in every method, so the methods' spread doesn't show this error. VASP repeated three of them in all but RPBE, and was a further 0.05 to 0.36 eV uphill (2% to 13% of the error). In rev-vdW-DF2, 93 differences between them of over 0.3 eV (5.1 on average) were 15% off, and 95% had the right sign. So rev-vdW-DF2 missed our pass mark (0.5 eV and 15%). For 3 that burn two precursors' ligands, the mean absolute error was 5.53 eV (8.9% of the mean size) in rev-vdW-DF2, 4.46 (7.1%) in r²SCAN+rVV10, 5.67 (9.1%) in optB88-vdW and 4.88 (7.8%) in RPBE. So rev-vdW-DF2 missed our pass mark (the same).", "Against 15 barriers of small molecules on Ru, Rh, Ir and NiAl, derived from measurements (three are those of functionals that match molecular beams, one of them RPBE), the mean absolute error was 0.41 eV (46% of the mean size) in rev-vdW-DF2, 0.50 (55%) in r²SCAN+rVV10, 0.35 (39%) in optB88-vdW and 0.16 (18%) in RPBE. On average rev-vdW-DF2 put the 7 from the gas 0.56 eV (77%) too low, the 5 splittings on the surface 0.29 eV (31%) too low and the 3 recombinations 0.28 eV (22%) too high. In rev-vdW-DF2, 29 differences between them of over 0.2 eV (0.87 on average) were 58% off, and 86% had the right sign. So rev-vdW-DF2 missed our pass mark (0.2 eV and 25%, with differences under 50% off and 85% right in sign). RPBE met it. Trends between faces are barely tested. No measured case had a halogen, a precursor or a large ligand, or was on Mo or a silicide.", "Against 9 binding energies of H, O and small molecules on Ru, Rh and Ir, derived from measurements, the mean absolute error was 0.33 eV (29% of the mean size) in rev-vdW-DF2, 0.49 (43%) in r²SCAN+rVV10, 0.33 (29%) in optB88-vdW and 0.29 (25%) in RPBE. In rev-vdW-DF2, all of them were too strong. RPBE's error is mostly that of NH₃ and two alkanes, which it binds too weakly or not at all. In rev-vdW-DF2, 7 differences between them of over 0.2 eV (0.61 on average) were 25% off, and 100% had the right sign. So rev-vdW-DF2 missed our pass mark (0.2 eV and 25%, with differences under 50% off and 85% right in sign). Trends between faces are barely tested. No measured case had a halogen, a precursor or a large ligand, or was on Mo or a compound."], "this_network": {"fragments": 77, "steps": {"with a saddle": 97, "with no saddle on their lowest proposed path": 4, "with an estimated top": 1, "dropped, since a fragment of theirs falls apart by itself": 2}, "layers": 12}, "how_steps_are_given": "Each functional's list is the reaction energy and the barrier (electronic, in eV), and log10 of the rate constant per second at 200, 300 and 400 °C. All are for the bare face, and count from reactants that lie apart, so crowding changes them. A rate is the constant times each reactant's coverage, and a landing's is for one site at its dose's pressure. The bonds and the prefactor are rev-vdW-DF2's, and the prefactor goes with the electronic barrier at 300 °C. The lists of fastest steps rank only scissions, chosen transfers and desorption, and not additions or most other reverse steps, which may be faster.", "cycle": {"simulation": "rev-vdW-DF2's at 400 °C", "outcome": "no growth of CoSi2, with solid C favoured", "route": "A closed route for one unit of film, which doesn't run at any useful rate. It's pieced together from the commonest steps in any of that simulation's cycles, with a preference for taking up a co-reactant and for ordinary by-products.", "net": {"reaction": "Co(EtCp)2(g) + 2 SiH2I2(g) → CoSi2(s) + 2 cyclo[C(CHCH3)CHCHCHCH](g) + H2(g) + 4 HI(g)", "electronic energy, and free energy at 200, 300 and 400 °C with each gas at 1 bar, in eV": {"rev-vdW-DF2": [2.9, -0.09, -1.14], "r²SCAN+rVV10": [3.56, 0.58, 0.06, -0.47], "optB88-vdW": [3.2, 0.22, -0.3, -0.83], "RPBE": [2.7, -0.28, -0.8, -1.33]}, "by_other_methods": {"about": "Enthalpy at 298 K, partly from measurement. The gases and the solid's free atoms are in each method, in Gaussians, with rev-vdW-DF2's vibrations. The atoms condense by their elements' measured enthalpies of sublimation (CRC Handbook, 2000), and a compound forms from its elements in rev-vdW-DF2. It has no spin–orbit coupling, whose lowering of a heavy atom would put deposition further downhill. No rate or simulation uses it. Against the tabulated enthalpies of 12 reductions of gaseous halides and oxides by H₂, the mean absolute error was 0.46 eV (20% of the mean size) in ωB97M-V, 0.55 (23%) in ωB97M(2) and 0.35 (15%) in CCSD(T). So ωB97M-V missed our pass mark (0.5 eV and 15%). On the 26 reactions by which the slabs' methods were checked, the mean absolute error was 0.72 eV (21% of the mean size) in ωB97M-V, 0.85 (25%) in ωB97M(2) and 0.32 (9.4%) in CCSD(T). On the 3 that burn ligands, the mean absolute error was 1.68 eV (2.7% of the mean size) in ωB97M-V, 1.68 (2.7%) in ωB97M(2) and 0.32 (2.1%) in CCSD(T) (on the 1 that gave a value). No scored case had Rh or Ir. The double hybrid ωB97M(2) can break down on Ni and Co complexes: it gives 4.0 eV for Ni(CO)4 → Ni + 4 CO, over twice CCSD(T)'s 1.9. No scored case had Co.", "enthalpy_at_25_°C_eV": {"ωB97M-V": 2.44, "ωB97M(2)": 4.18}}}, "doses": [{"dose": "Co(EtCp)2", "sum": "Co(EtCp)2(g) + 2 Si* → CoSi2(s) + 2 cyclo[C(CHCH3)CHCHCHCH](g) + H2(g)", "steps": [{"step": "Co(EtCp)2(g) → Co(EtCp)2*", "rev-vdW-DF2": [-1.75, 0.0, 3.7, 3.7, 3.6], "r²SCAN+rVV10": [-1.74, 0.0, 3.7, 3.7, 3.6], "optB88-vdW": [-1.89, 0.0, 3.7, 3.7, 3.6], "RPBE": [-0.47, 0.0, 1.4, 0.8, 0.5]}, {"step": "Co(EtCp)2* → Co(cyclo[C(CHCH3)CHCHCHCH])(EtCp)* + H*", "rev-vdW-DF2": [0.11, 0.92, 3.9, 5.4, 6.4], "r²SCAN+rVV10": [-0.15, 0.92, 3.9, 5.4, 6.4], "optB88-vdW": [0.26, 1.03, 2.7, 4.4, 5.6], "RPBE": [1.45, 1.45, -2.8, -0.4, 1.3], "bonds_at_the_saddle": "C–H 1.57 Å", "log10_prefactor": 13.5}, {"step": "Co(cyclo[C(CHCH3)CHCHCHCH])(EtCp)* → Co(EtCp)* + cyclo[C(CHCH3)CHCHCHCH]*", "rev-vdW-DF2": [-1.92, 7.5, 8.6, 9.4], "r²SCAN+rVV10": [-2.1, 0.5, 8.7, 9.6, 10.3], "optB88-vdW": [-1.89, 0.49, 8.8, 9.7, 10.3], "RPBE": [-2.22, 0.46, 9.1, 9.9, 10.5], "bonds_at_the_saddle": "Co–C 2.64 Å", "log10_prefactor": 14.0}, {"step": "Co(EtCp)* → Co* + (EtCp)*", "rev-vdW-DF2": [-0.3, 0.36, 9.8, 10.4, 10.8], "r²SCAN+rVV10": [-0.31, 0.49, 8.4, 9.2, 9.8], "optB88-vdW": [-0.13, 0.48, 8.5, 9.3, 9.9], "RPBE": [-0.07, 0.59, 7.3, 8.3, 9.1], "bonds_at_the_saddle": "Co–C 2.79 Å", "log10_prefactor": 13.5}, {"step": "(EtCp)* → cyclo[C(CHCH3)CHCHCHCH]* + H*", "rev-vdW-DF2": [-0.24, 0.14, 10.9, 11.0, 11.0], "r²SCAN+rVV10": [-0.39, 0.07, 11.6, 11.5, 11.5], "optB88-vdW": [-0.23, 0.19, 10.4, 10.5, 10.6], "RPBE": [0.2, 0.58, 6.2, 7.0, 7.6], "bonds_at_the_saddle": "C–H 1.54 Å", "log10_prefactor": 12.2}, {"step": "cyclo[C(CHCH3)CHCHCHCH]* → cyclo[C(CHCH3)CHCHCHCH](g)", "times": "2", "rev-vdW-DF2": [2.22, 2.22, -3.1, 0.9, 3.8], "r²SCAN+rVV10": [2.59, 2.59, -7.1, -2.3, 1.0], "optB88-vdW": [2.15, 2.15, -2.3, 1.6, 4.3], "RPBE": [0.53, 0.53, 13.0, 13.1, 13.1], "log10_prefactor": 20.5}, {"step": "2 H* → H2*", "rev-vdW-DF2": [0.13, 0.34, 10.7, 11.4, 11.8], "r²SCAN+rVV10": [0.29, 0.49, 9.2, 10.1, 10.7], "optB88-vdW": [0.09, 0.34, 10.7, 11.4, 11.8], "RPBE": [0.07, 0.31, 11.1, 11.7, 12.1], "bonds_at_the_saddle": "H–H 1.38 Å", "log10_prefactor": 14.4}, {"step": "H2* → H2(g)", "rev-vdW-DF2": [0.39, 0.39, 11.3, 11.8, 12.2], "r²SCAN+rVV10": [0.52, 0.52, 9.9, 10.7, 11.2], "optB88-vdW": [0.36, 0.36, 11.6, 12.1, 12.4], "RPBE": [0.22, 0.22, 13.0, 13.1, 13.1], "log10_prefactor": 15.3}, {"step": "Co* → Co(s)", "reaction_energy_eV": {"rev-vdW-DF2": 1.18, "r²SCAN+rVV10": 1.08, "optB88-vdW": 1.07, "RPBE": 1.26}}, {"step": "Co(s) + Si* → CoSi(s)", "reaction_energy_eV": {"rev-vdW-DF2": -1.18, "r²SCAN+rVV10": -0.94, "optB88-vdW": -1.02, "RPBE": -1.03}}, {"step": "CoSi(s) + Si* → CoSi2(s)", "reaction_energy_eV": {"rev-vdW-DF2": -0.18, "r²SCAN+rVV10": -0.16, "optB88-vdW": -0.19, "RPBE": -0.08}}]}, {"dose": "SiH2I2", "sum": "2 SiH2I2(g) → 4 HI(g) + 2 Si*", "steps": [{"step": "SiH2I2(g) → SiH2I2*", "times": "2", "rev-vdW-DF2": [-0.98, 0.0, 4.7, 4.6, 4.6], "r²SCAN+rVV10": [-1.06, 0.0, 4.7, 4.6, 4.6], "optB88-vdW": [-1.03, 0.0, 4.7, 4.6, 4.6], "RPBE": [0.03, 0.03, -0.3, 0.0, 0.3]}, {"step": "SiH2I2* → SiHI2* + H*, with no saddle by assumption", "times": "2", "note": "Many starts of SiH2I2* fell apart as they relaxed on the learned potential PET-MAD, so the simulation lets it split and rejoin with no saddle, beside any path that has one. DFT didn't test that.", "reaction_energy_eV": {"rev-vdW-DF2": -0.91, "r²SCAN+rVV10": -1.12, "optB88-vdW": -0.78, "RPBE": -0.73}}, {"step": "SiHI2* → SiI2* + H*", "times": "2", "rev-vdW-DF2": [-0.06, 0.25, 10.9, 11.3, 11.6], "r²SCAN+rVV10": [-0.04, 0.28, 10.6, 11.1, 11.4], "optB88-vdW": [0.01, 0.27, 10.7, 11.1, 11.4], "RPBE": [-0.06, 0.07, 12.7, 12.8, 12.9], "bonds_at_the_saddle": "Si–H 2.14 Å", "log10_prefactor": 13.5}, {"step": "SiI2* → SiI* + I*", "times": "2", "rev-vdW-DF2": [-0.55, 0.27, 9.5, 10.0, 10.3], "r²SCAN+rVV10": [-0.93, 0.16, 10.7, 11.0, 11.2], "optB88-vdW": [-0.44, 0.24, 9.8, 10.3, 10.6], "RPBE": [-0.71, 0.2, 10.2, 10.6, 10.9], "bonds_at_the_saddle": "I–Si 3.32 Å", "log10_prefactor": 12.4}, {"step": "SiI* → Si* + I*", "times": "2", "rev-vdW-DF2": [0.08, 0.39, 8.5, 9.3, 9.8], "r²SCAN+rVV10": [0.06, 0.54, 7.0, 8.0, 8.7], "optB88-vdW": [0.0, 0.35, 9.0, 9.7, 10.1], "RPBE": [0.31, 0.72, 5.1, 6.4, 7.3], "bonds_at_the_saddle": "Si–I 3.06 Å", "log10_prefactor": 12.7}, {"step": "H* + I* → HI*", "times": "4", "rev-vdW-DF2": [1.24, 1.34, -0.2, 2.3, 4.0], "r²SCAN+rVV10": [1.54, 1.64, -3.3, -0.3, 1.8], "optB88-vdW": [1.17, 1.3, 0.3, 2.6, 4.3], "RPBE": [1.07, 1.21, 1.2, 3.4, 5.0], "bonds_at_the_saddle": "I–H 1.73 Å", "log10_prefactor": 14.1}, {"step": "HI* → HI(g)", "times": "4", "rev-vdW-DF2": [0.53, 0.53, 9.4, 10.3, 10.8], "r²SCAN+rVV10": [0.58, 0.58, 8.9, 9.9, 10.5], "optB88-vdW": [0.57, 0.57, 9.1, 9.9, 10.6], "RPBE": [0.09, 0.09, 13.0, 13.1, 13.1], "log10_prefactor": 14.9}]}]}, "competing_reactions": {"fastest_steps_of_each_reactant_and_ligand": {"Co(EtCp)2*": [{"step": "Co(EtCp)2* → Co(cyclo[C(CHCH3)CHCHCHCH])(EtCp)* + H*", "values": "as above"}, {"step": "Co(EtCp)2* → Co(EtCp)2(g)", "rev-vdW-DF2": [1.75, 1.75, 1.6, 4.6, 6.7], "r²SCAN+rVV10": [1.74, 1.74, 1.7, 4.7, 6.8], "optB88-vdW": [1.89, 1.89, 0.2, 3.4, 5.7], "RPBE": [0.47, 0.47, 13.0, 13.1, 13.1], "log10_prefactor": 20.0}, {"step": "Co(EtCp)2* + H* → Co(EtCp)* + EtCpH*", "note": "Its top is the highest of several saddles.", "rev-vdW-DF2": [-1.86, 1.65, -3.8, -0.9, 1.1], "r²SCAN+rVV10": [-2.09, 1.51, -2.3, 0.3, 2.2], "optB88-vdW": [-1.77, 1.67, -4.1, -1.1, 0.9], "RPBE": [-0.87, 2.05, -8.1, -4.4, -1.9], "bonds_at_the_saddle": "Co–C 2.01 Å, C–H 2.88 Å", "log10_prefactor": 13.6}], "SiH2I2*": [{"step": "SiH2I2* → SiHI2* + H*, with no saddle by assumption", "values": "as above"}, {"step": "SiH2I2* → SiHI2* + H*", "note": "Its lowest proposed path had no saddle. Any further barrier is the height of a pose on that path over the lowest one.", "rev-vdW-DF2": [-0.91, 0.21, 10.8, 11.3, 11.7], "r²SCAN+rVV10": [-1.12, 0.26, 10.3, 10.9, 11.3], "optB88-vdW": [-0.78, 0.17, 11.3, 11.7, 12.0], "RPBE": [-0.73, 0.06, 12.4, 12.6, 12.8], "log10_prefactor": 13.2}, {"step": "SiH2I2* → SiH2I* + I*", "rev-vdW-DF2": [-1.14, 0.26, 10.0, 10.5, 10.8], "r²SCAN+rVV10": [-1.37, 0.33, 9.3, 9.9, 10.3], "optB88-vdW": [-1.03, 0.29, 9.6, 10.2, 10.5], "RPBE": [-0.98, 0.34, 9.1, 9.7, 10.2], "bonds_at_the_saddle": "Si–I 2.64 Å", "log10_prefactor": 12.8}, {"step": "SiH2I2* → SiH2I2(g)", "rev-vdW-DF2": [0.98, 0.98, 7.3, 8.9, 10.0], "r²SCAN+rVV10": [1.06, 1.06, 6.4, 8.2, 9.4], "optB88-vdW": [1.03, 1.03, 6.7, 8.4, 9.6], "RPBE": [-0.03, 0.0, 13.0, 13.1, 13.1], "log10_prefactor": 17.5}], "(EtCp)*": [{"step": "(EtCp)* → cyclo[C(CHCH3)CHCHCHCH]* + H*", "values": "as above"}, {"step": "(EtCp)* → CH3CH2CCHCHCHCH*", "rev-vdW-DF2": [0.03, 0.79, 4.5, 5.8, 6.8], "r²SCAN+rVV10": [-0.14, 0.57, 6.8, 7.8, 8.4], "optB88-vdW": [0.09, 0.91, 3.1, 4.7, 5.9], "RPBE": [0.34, 0.97, 2.5, 4.2, 5.4], "bonds_at_the_saddle": "C–C 2.11 Å", "log10_prefactor": 12.8}]}, "the_precursor_alone": {"about": "One dose and purge of the precursor on the clean face at 400 °C, in rev-vdW-DF2's simulation.", "gases_given_off_less_taken_up_per_nm2": {"H2(g)": 6.6, "Co(EtCp)2(g)": -1.2, "cyclo[C(CHCH3)CHCHCHCH](g)": 0.012}, "left_on_each_nm2": {"Si*": 7.0, "Co*": 3.9, "cyclo[CCCHCHCH]*": 1.6, "CCC*": 0.89, "cyclo[C(CCH2)CCHCHCH]*": 0.82, "C2*": 0.17}, "one_of_its_routes": "Co(EtCp)2(g) → Co* + 2 cyclo[C(CCH2)CCHCHCH]* + 4 H2(g)", "steps": [{"step": "Co(EtCp)2(g) → Co(EtCp)2*", "values": "as above"}, {"step": "Co(EtCp)2* → Co(cyclo[C(CHCH3)CHCHCHCH])(EtCp)* + H*", "values": "as above"}, {"step": "Co(cyclo[C(CHCH3)CHCHCHCH])(EtCp)* → Co(EtCp)* + cyclo[C(CHCH3)CHCHCHCH]*", "values": "as above"}, {"step": "Co(EtCp)* → Co* + (EtCp)*", "values": "as above"}, {"step": "(EtCp)* → cyclo[C(CHCH3)CHCHCHCH]* + H*", "values": "as above"}, {"step": "cyclo[C(CHCH3)CHCHCHCH]* → cyclo[C(CCH3)CHCHCHCH]* + H*", "times": "2", "rev-vdW-DF2": [0.05, 1.08, 3.7, 5.6, 6.9], "r²SCAN+rVV10": [-0.06, 1.05, 4.1, 5.8, 7.1], "optB88-vdW": [0.06, 1.19, 2.6, 4.6, 6.1], "RPBE": [0.1, 1.15, 3.1, 5.0, 6.4], "bonds_at_the_saddle": "C–H 1.89 Å", "log10_prefactor": 15.1}, {"step": "cyclo[C(CCH3)CHCHCHCH]* → cyclo[C(CCH2)CHCHCHCH]* + H*", "times": "2", "rev-vdW-DF2": [0.59, 0.85, 4.1, 5.5, 6.6], "r²SCAN+rVV10": [0.51, 0.79, 4.7, 6.1, 7.0], "optB88-vdW": [0.68, 0.98, 2.7, 4.4, 5.6], "RPBE": [0.72, 0.97, 2.9, 4.6, 5.7], "bonds_at_the_saddle": "C–H 1.59 Å", "log10_prefactor": 13.0}, {"step": "cyclo[C(CCH2)CHCHCHCH]* → cyclo[C(CCH2)CCHCHCH]* + H*", "times": "2", "rev-vdW-DF2": [-0.05, 0.68, 7.6, 8.8, 9.6], "r²SCAN+rVV10": [-0.12, 0.68, 7.6, 8.8, 9.6], "optB88-vdW": [-0.09, 8.4, 9.4, 10.1], "RPBE": [-0.2, 0.48, 9.7, 10.5, 11.1], "bonds_at_the_saddle": "C–H 1.67 Å", "log10_prefactor": 14.8}, {"step": "2 H* → H2*", "times": "4", "values": "as above"}, {"step": "H2* → H2(g)", "times": "4", "values": "as above"}]}, "by_thermodynamics": {"about": "Each reactant's most favourable overall reaction by itself or with the film, whatever its rate, among the calculated solids and this network's gases, by rev-vdW-DF2's free energy at 300 °C.", "Co(EtCp)2": {"reaction": "15 CoSi2(s) + Co(EtCp)2(g) → 16 CoSi(s) + 14 SiC(s) + 9 H2(g)", "electronic energy, and free energy at 200, 300 and 400 °C with each gas at 1 bar, in eV": {"rev-vdW-DF2": [-6.59, -11.88, -12.59, -13.29], "r²SCAN+rVV10": [-6.33, -11.62, -12.33, -13.03], "optB88-vdW": [-7.06, -12.35, -13.06, -13.76], "RPBE": [-2.45, -7.74, -8.45, -9.15]}, "agreement": "The functionals agree on the sign at 300 °C, where they differ by up to 4.61 eV, or 40% of its mean size."}, "SiH2I2": {"reaction": "SiH2I2(g) → 1/2 Si(s) + 1/2 SiI4(g) + H2(g)", "electronic energy, and free energy at 200, 300 and 400 °C with each gas at 1 bar, in eV": {"rev-vdW-DF2": [-0.11, -0.29, -0.32, -0.35], "r²SCAN+rVV10": [-0.06, -0.24, -0.27, -0.3], "optB88-vdW": [-0.1, -0.27, -0.3, -0.34], "RPBE": [0.06, -0.11, -0.14, -0.17]}, "agreement": "The functionals agree on the sign at 300 °C, where they differ by up to 0.18 eV, or 70% of its mean size."}}, "decomposition_in_the_gas": {"method": "Single points in Gaussian bases in our DFT code, on PBE0-D3(BJ) structures, for the single steps that a search with the learned potential OrbMol-v2 found likeliest. Saddles have transition-state theory's rates, and bonds that break without one a ceiling, from rejoining at every collision. The rates are for 10 Pa of the vapour in 100 Pa of N2, and are forward ones alone, so less is lost where the products rejoin. Surfaces, chains and routes of several steps aren't counted, and can be far faster. Against 5 measured rates of silanes' and aluminium alkyls' eliminations at high pressure, the rates were off by a mean factor of 18.1 in ωB97M-V, 19.8 in PBE0-D3(BJ) and 86.0 in r²SCAN-D4. As free-energy barriers, in ωB97M-V, 8 differences between them of over 0.2 eV (0.68 on average) were 29% off, and 100% had the right sign. So ωB97M-V missed our pass mark (tenfold, with differences under 50% off and 85% right in sign). No transition metal's rate was checked, nor the slowing at low pressure. These rates aren't in the simulation.", "Co(EtCp)2": {"fastest_at_400_°C": "Co(EtCp)2 → Co(cyclo[C(CH2)CHCHCHCH])(EtCp) + CH3", "doubts": ["Some of these results are doubtful; see the notes after them."], "log10 of a ceiling on the calculated channels' forward rate per second at 200, 300 and 400 °C": {"ωB97M-V": [-14.2, -8.6, -4.6], "PBE0-D3(BJ)": [-12.2, -7.0, -3.3], "r²SCAN-D4": [-6.2, -2.0, 0.9], "ωB97M(2)": [-1.8, 1.6, 4.0]}, "notes_on_the_results": {"doubts": ["The energy of Co(EtCp)2 → Co(cyclo[C(CH2)CHCHCHCH])(EtCp) + CH3 by ωB97M(2) lies 40 kJ/mol outside the other functionals' 238 to 310 (all electronic). Either side may be wrong."]}}, "SiH2I2": {"fastest_at_400_°C": "SiH2I2 → SiHI + HI", "log10 of the calculated channels' forward rate per second at 200, 300 and 400 °C": {"ωB97M-V": [-13.2, -8.7, -5.7], "PBE0-D3(BJ)": [-14.2, -9.5, -6.2], "r²SCAN-D4": [-14.1, -9.3, -6.1], "ωB97M(2)": [-13.8, -9.3, -6.1], "CCSD(T)": [-13.5, -9.0, -5.8]}}}}, "simulated_growth": {"about": "Simulated every 25 °C. Growth is the metal's atoms a nm² in the last cycle, and counts from 0.15. It's unlimited, as in chemical vapour deposition, if it's over 30 or if a dose of the precursor by itself still deposits over a quarter as much after 200 to 1,900 s of it, on the shared steps, which lack any traps or routes that this cycle's add. That deposit may then still be changing, by tenfold or more. What one reactant deposits otherwise is named at about that share, and etching is a net loss of the metal. Such rates assume an endless supply of gas. Self-limited growth needn't be saturated, since the cycle may clear the residues that stop a reactant by itself. A window is where growth is self-limited, the metal's share of the deposit is within 9 at.% of the film's, the precursor doesn't go on depositing with its residues, and no foreign solid is named. One is named only if it's favoured at the end of every dose (in unlimited growth, of the precursor's), among the elements and the incomplete set of compounds, nearly all binary, that were calculated. The face also has to hold over one atom a nm² of each of its foreign elements, even if only in whole ligands, so a solid may be favoured within a window too. Of several, the one that gains most for each of its atoms is named, though another may be more stable. All four functionals put every checked deposition from a halide, a carbonyl or RuO4 too far uphill, by about half of its enthalpy's mean size, so a lack of growth, or etching, may be false even where they agree.", "doubt": "Any metal from the precursor by itself grows at this compound face's rates, though it would soon cover the face, so such growth may be false. The precursor's carbon has no sink in the model's main runs, so any that stays shuts the face, and limits the growth by assumption. A lack of deposition by the precursor alone, or a window's upper end, is therefore no sign that it's stable. In the other limit, if its carbon can also become graphite with no barrier, which may be too easy, the precursor alone first goes on depositing at 400 °C in rev-vdW-DF2. Only bare C atoms and chains become graphite, so any other fragments can jam the face, and delay that by over 100 K.", "rev-vdW-DF2": {"outcomes": {"50 °C": "no growth of CoSi2", "75 to 100 °C": "no growth of CoSi2, with solid SiC favoured", "125 to 650 °C": "no growth of CoSi2, with solid C favoured"}, "°C": [100, 150, 200, 250, 300, 350, 400], "Co in a cycle": [0.0057, 0, 0, 0, 0, 0, 0], "Si in a cycle": [0.011, 0, 0, 0, 0, 0, 0], "Co from the precursor alone, with no sink for its carbon": [0, 0, 0, 0, 0, 0, 0], "Co from the precursor alone, if its residues can form solids, and its carbon graphite, with no barrier": [0, 0, 0, 0, 0.0054, 0.017, 0.19], "still_changing_in_the_last_cycle": "100 and 550 to 575 °C", "C left in broken ligands by its first dose": [17, 17, 17, 17, 17, 17, 17], "at_400_°C_where_the_cycles_give_no_growth": {"left_on_each_nm2": {"Si*": 15, "cyclo[CCCHCHCH]*": 1.4, "CHCHCCC*": 1.4, "CCC*": 1.2}, "most_limiting_step": "None was confirmed. Making SiH2I2* → SiHI2* + H* ten times faster both ways raises the growth a few cycles later from 3.7e-08 to 1.8e-07, the most of 22 tried that pile up no residue, but that gain fades. Over the last 20 of 200 more cycles the mean growth is 6.9e-09 with that haste, and 9e-09 without. No other step was followed so long."}}, "r²SCAN+rVV10": {"outcomes": {"50 to 75 °C": "no growth of CoSi2", "100 to 650 °C": "no growth of CoSi2, with solid SiC favoured"}, "°C": [100, 150, 200, 250, 300, 350, 400], "Co in a cycle": [0, 0, 0, 0, 0, 0, 0], "Si in a cycle": [0.01, 0, 0, 0, 0, 0, 0], "Co from the precursor alone, with no sink for its carbon": [0, 0, 0, 0, 0, 0, 0], "Co from the precursor alone, if its residues can form solids, and its carbon graphite, with no barrier": [0, 0, 0, 0, 0, 0.036, 0.63], "still_changing_in_the_last_cycle": "125 °C", "C left in broken ligands by its first dose": [17, 17, 17, 17, 17, 17, 17], "at_400_°C_where_the_cycles_give_no_growth": {"left_on_each_nm2": {"Si*": 15, "CHCHCCC*": 3.1, "CCC*": 0.58}, "most_limiting_step": "The face is still slowly filling with C, of which the doses remove less than they bring."}}, "optB88-vdW": {"outcomes": {"50 °C": "no growth of CoSi2", "75 to 150 °C": "no growth of CoSi2, with solid SiC favoured", "175 to 500 °C": "no growth of CoSi2, with solid C favoured", "525 to 650 °C": "no growth of CoSi2, with solid C favoured; the precursor by itself deposits more if its residues can form Co3C (which is unstable to its elements at 300 °C, and so stands for an impure film)"}, "°C": [100, 150, 200, 250, 300, 350, 400], "Co in a cycle": [0, 0, 0, 0, 0.014, 0, 0], "Si in a cycle": [0, 0, 0, 0.0058, 0.028, 0, 0], "Co from the precursor alone, with no sink for its carbon": [0, 0, 0, 0, 0, 0.014, 0], "Co from the precursor alone, if its residues can form solids, and its carbon graphite, with no barrier": [0, 0, 0, 0, 0.022, 0.026, 0.11], "still_changing_in_the_last_cycle": "300 to 325 and 500 to 650 °C", "C left in broken ligands by its first dose": [17, 17, 17, 17, 17, 17, 17], "at_400_°C_where_the_cycles_give_no_growth": {"left_on_each_nm2": {"Si*": 15, "cyclo[CCCHCHCH]*": 2.1, "CHCHCCC*": 1.0, "CCC*": 0.81}, "most_limiting_step": "C2H2* → C2H2(g), in the dose and purge of SiH2I2. Its barrier on the bare face is 2.56 eV. Made ten times faster both ways, it raises the growth a few cycles later from 2.6e-08 to 2.8e-07, the most of 18 tried that pile up no residue. Over the last 20 of 200 more cycles the mean growth is 4.6e-06 with that haste, and 6.5e-09 without."}}, "RPBE": {"outcomes": {"50 to 650 °C": "no growth of CoSi2"}, "°C": [100, 150, 200, 250, 300, 350, 400], "Co in a cycle": [0, 0, 0, 0, 0, 0.0067, 0.0053], "Si in a cycle": [0, 0, 0, 0, 0.0065, 0.013, 0.011], "Co from the precursor alone, with no sink for its carbon": [0, 0, 0, 0, 0, 0, "etches all within reach"], "Co from the precursor alone, if its residues can form solids, and its carbon graphite, with no barrier": [0, 0, 0, 0, 0, 0, 0], "still_changing_in_the_last_cycle": "350 to 425 °C", "C left in broken ligands by its first dose": [0, 0, 0, 0, 0, 0, 0], "at_400_°C_where_the_cycles_give_no_growth": {"left_on_each_nm2": {"Si*": 15, "Co*": 1.8}, "most_limiting_step": "None was confirmed. Making SiH2I2* → SiHI2* + H* ten times faster both ways raises the growth a few cycles later from 0.0045 to 0.014, the most of 11 tried that pile up no residue, but that gain fades. Over the last 20 of 200 more cycles the mean growth is 0.0011 with that haste, and 0.00083 without. No other step was followed so long."}}, "rev-vdW-DF2, if every adsorbate crowds every other": {"50 to 650 °C": "no growth of CoSi2"}, "rev-vdW-DF2, if a metal atom can join or leave the film with one halogen, as at a kink": {"50 °C": "no growth of CoSi2", "75 to 100 °C": "no growth of CoSi2, with solid SiC favoured", "125 to 650 °C": "no growth of CoSi2, with solid C favoured"}}, "one_simulated_cycle": {"about": "Cycle 100 of rev-vdW-DF2's simulation at 400 °C, on each nm². Only the largest amounts are given.", "doses": [{"dose": "Co(EtCp)2", "gases_given_off_less_taken_up": {}, "left_after_its_purge": {"Si*": 15, "cyclo[CCCHCHCH]*": 1.4, "CHCHCCC*": 1.4, "CCC*": 1.2}, "change_in_solids": {}}, {"dose": "SiH2I2", "gases_given_off_less_taken_up": {"H2(g)": 0.0053}, "left_after_its_purge": {"Si*": 15, "cyclo[CCCHCHCH]*": 1.4, "CHCHCCC*": 1.4, "CCC*": 1.2}, "change_in_solids": {}}]}, "simulated_window_up_to_400_°C": {"rev-vdW-DF2": "none", "r²SCAN+rVV10": "none", "optB88-vdW": "none", "RPBE": "none", "agreement": "No functional has one.", "rev-vdW-DF2, if every adsorbate crowds every other": "none", "rev-vdW-DF2, if a metal atom can join or leave the film with one halogen, as at a kink": "none"}}